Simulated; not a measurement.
{"formula": "Sr2Au4Al3Ge", "space_group": "P-4m2", "property": "Bader charges", "method": {"name": "r²SCAN, with Bader's analysis of the density", "program": "our DFT code", "known_error": "In our tests on over 100 crystals, our DFT code's and VASP's mean charges of an element differed by 0.01 e in the median, and by about 0.3 e at most, in perchlorates, where our DFT code's match a calculation with all the electrons."}, "notes": ["Sites are numbered by element in the order of the structure's list, and are given only where an element's atoms differ by 0.05 e or more.", "A Bader charge is not an oxidation state: in a salt it's usually smaller, and in an alloy it also counts how the atoms share the space.", "Our own script averages the atoms' charges, and gives any maximum of the density on a bond between two like atoms of a non-metal or metalloid to those atoms.", "Electrons between the atoms, as in an electride, count as an atom's unless the density has a maximum there.", "The values leave out spin–orbit coupling."], "structure": {"cell": {"a": 4.491, "c": 10.548}, "sites": [["Sr", "2g", 0, 0.5, 0.2521], ["Au", "1a", 0, 0, 0], ["Au", "1b", 0.5, 0.5, 0], ["Au", "2g", 0, 0.5, 0.6335], ["Al", "1c", 0.5, 0.5, 0.5], ["Al", "2g", 0, 0.5, 0.8776], ["Ge", "1d", 0, 0, 0.5]], "relaxed_in": "r²SCAN", "starting_structure": "a calculated one from the Alexandria database"}, "values": {"mean_charges_e": {"Sr": 1.42, "Au": -1.88, "Al": 1.56, "Ge": 0.0}, "charges_of_unlike_sites_e": {"Au1": -1.77, "Au2": -1.75, "Au3": -2.0, "Al1": 1.43, "Al2": 1.62}, "mean_basin_volumes_Å3": {"Sr": 18.6, "Au": 31.4, "Al": 10.1, "Ge": 19.7}}, "ground_state": {"method": "r²SCAN", "program": "our DFT code", "energy_above_hull_meV_per_atom": 55, "magnetic_order": "none"}, "run_times": {"this_property": ["Our DFT code, r²SCAN single point with Bader charges (10 atoms, 432 k-points): 37 s on 4 vCPUs (AMD EPYC)."]}}